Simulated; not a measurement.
{"formula": "ZnPuO4", "space_group": "Pnc2", "property": "relaxed structure and formation energy", "method": {"name": "r²SCAN+U (U = 1 eV on Pu)", "program": "dft", "known_error": "On 18 oxides and halides of Np and Pu in our tests, each left out of the fit of its elements' energies, it missed measured formation enthalpies by 0.04 eV per atom on average, but, partly against estimated enthalpies, it put some halides 0.05 to 0.27 too low."}, "notes": ["A learned potential took the relaxation's first steps, and DFT finished it. No distortion of lower symmetry was looked for, except any that an order of spins or orbitals brings, so the crystal may be unstable against one.", "The values with spin–orbit coupling rest on a further run, with no atom moved and the spins started along c. All the others leave it out.", "The hull is built from a list of measured and predicted phases of these elements, in the same method. Most of those were relaxed by a learned potential and then loosely by DFT, which in a few left the potential's cell as it was.", "The energies of the metals with a U, and of O₂, F₂ and Cl₂, each have a shift that is fitted to measured formation enthalpies.", "The density takes Pu's mass number as 244.", "A label such as O1 counts that element's sites, in the structure's order.", "The formation energy is relative to hcp Zn, Pu's fitted energy and O₂'s fitted energy.", "Our list of phases has no other structure of this formula, so none was compared.", "The moments on plutonium are the spins alone, without the orbital moment, which opposes the spin and is usually as large or larger. The real moments on plutonium, and their order, may be quite different, or they may vanish.", "Plutonium has no stable isotope, so this crystal is radioactive.", "The formation energy isn't corrected for spin–orbit coupling.", "In our tests on NpO₂ and PuO₂, the gap in r²SCAN+U was 0.9 to 1.4 eV too narrow (against the measured gaps in McCleskey et al., J. Appl. Phys. 113, 013515, 2013).", "r²SCAN+U can choose the wrong magnetic order, or give one to a crystal that really has none."], "caution": "Some of these results are doubtful; see the notes after them.", "structure": {"cell": {"a": 4.991, "b": 4.987, "c": 6.168}, "sites": [["Zn", "2a", 0, 0, 0], ["Pu", "2b", 0.5, 0, 0.3358], ["O", "4c", 0.2085, 0.2297, 0.3194], ["O", "4c", 0.3086, 0.7224, 0.5723]], "relaxed_in": "r²SCAN+U (U = 1 eV on Pu)", "before_relaxation": {"source": "a calculated one from the Alexandria database", "space_group": "Pnc2", "cell": {"a": 5.113, "b": 4.987, "c": 6.163}, "sites": [["Zn", "2a", 0, 0, 0], ["Pu", "2b", 0.5, 0, 0.3297], ["O", "4c", 0.2011, 0.2254, 0.3154], ["O", "4c", 0.3159, 0.7252, 0.5679]]}}, "values": {"formation_energy_eV_per_atom": -2.248, "energy_above_hull_meV_per_atom": 129, "band_gap_eV": 1.07, "gap_is_direct": true, "least_direct_gap_eV": 1.07, "density_g_per_cm3": 8.08, "volume_Å3_per_atom": 12.8, "magnetic_order": "ferromagnetic", "kind_of_order_is_decided_in_this_method": true, "net_moment_μB_per_formula_unit": 2.0, "band_gap_with_spin_orbit_eV": 1.01, "dimensions_of_bonding": 3, "is_polar": true, "nearest_neighbours_Å": {"Pu–O": 1.85, "Zn–O": 1.95}, "neighbours": {"Zn": "6 O (2 at 1.95, 2 at 2.04 and 2 at 2.51 Å) [ZnO₆ octahedron, uneven bonds, angles 76 to 114°]", "Pu": "6 O (2 at 1.85, 2 at 2.19 and 2 at 2.23 Å, the nearest two 174° apart) [PuO₆ octahedron, uneven bonds, angles 84 to 98°]", "O1": "1 Pu at 1.85 Å and 2 Zn at 2.04 and 2.51 Å", "O2": "1 Zn at 1.95 Å and 2 Pu at 2.19 and 2.23 Å"}, "shortest_distances_of_other_pairs_Å": {"Zn–Pu": 3.24, "Zn–Zn": 3.97, "Pu–Pu": 3.97}, "lowest_mixture_of_other_formulas": [{"formula": "PuO2", "space_group": "Fm-3m", "share_of_atoms": 0.5, "formation_energy_eV_per_atom": -3.613, "structure_is_from": "the Materials Project"}, {"formula": "ZnO", "space_group": "P6_3mc", "share_of_atoms": 0.333, "formation_energy_eV_per_atom": -1.71, "structure_is_from": "the Materials Project"}, {"formula": "O2", "share_of_atoms": 0.167}], "energy_above_that_mixture_meV_per_atom": 129}, "notes_on_the_results": {"notes": ["Through its 6 O, Zn shares edges with 2 Pu, and corners with 4 Zn (Zn–O–Zn 121°) and 4 Pu. Through its 6 O, Pu shares edges with 2 Zn, and corners with 4 Zn and 4 Pu (Pu–O–Pu 128°).", "Occupations of the f shells' natural orbitals, out of 1 for each spin, with U = 1 eV on Pu: Pu, majority 0.99, 0.98, 0.61, 0.32 × 2, 0.22, 0.20 and minority 0.45, 0.22, 0.21, 0.14, 0.13, 0.06, 0.00. These 5f orbitals are found without spin–orbit coupling, which would mix them, so the real states are combinations of them.", "The electrons with a U may settle in several states, and this is the lowest that a search found in this cell.", "The band gap is direct, at the zone-boundary point k = (0.5, 0, 0). Both edges of the gap belong to the majority spin. Here k is in the reciprocal axes of the conventional cell."]}, "run_times": {"relaxation_and_ground_state": ["The learned potential PET-OMat, first guess at the structure, which DFT may not use (12 atoms): 10 s on 4 vCPUs (AMD EPYC).", "r²SCAN+U single point, 18 runs: from 24 s (12 atoms, 36 k-points, spin-polarised, light settings) to 2.3 min (12 atoms, 240 k-points, spin-polarised) on 4 vCPUs (Intel Xeon), summing to 21 min.", "r²SCAN+U single point, 4 runs (spin-polarised): from 24 s (24 atoms, 36 k-points, light settings) to 2.0 min (24 atoms, 120 k-points) on 16 vCPUs (Intel Xeon), summing to 3.8 min.", "r²SCAN+U search for the lowest filling of the orbitals, 2 runs (12 atoms, 3×3×3 k-mesh, spin-polarised, light settings): 26 to 28 s each on 4 vCPUs.", "r²SCAN+U relaxation (12 atoms, 72 k-points, spin-polarised, 9 steps): 1.8 min on 16 vCPUs (Intel Xeon).", "r²SCAN+U single point with band energies (12 atoms, 240 k-points, bands at 96 k-points, spin-polarised): 38 s on 16 vCPUs (Intel Xeon).", "r²SCAN+U single point with band energies, 2 runs (12 atoms, spin-polarised): 56 s (36 k-points, bands at 16 k-points) and 2.9 min (240 k-points, bands at 4 k-points) on 4 vCPUs (Intel Xeon).", "r²SCAN+U+SOC single point with band energies (12 atoms, 36 k-points, bands at 16 k-points): 2.1 min on 16 vCPUs (Intel Xeon).", "Together these used 4.0 vCPU-hours."]}}